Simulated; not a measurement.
{"material": "amorphous SiO₂/largely crystalline HfO₂ with an oxide layer of 75% Li and 25% Th", "family": "dipole layers between amorphous silica and largely crystalline hafnia", "design": {"dopant": "Th", "codopant": "Li", "share": 75}, "added_cations_1e14_per_cm2": {"Li": 5.44, "Th": 1.81}, "method": "Learned potentials made this structure. NEP89 quenched the two films, and PET-MAD relaxed them, and then, with every mass set to 25 u, melted the middle of the stack at 5000 K, held it at 3200 K for 4.5 ps, cooled it to 1400 K in 9 ps and then to 100 K, and relaxed it. r²SCAN at 500 eV (PAW, Γ point, dipole correction) then relaxed it for up to 12 steps, towards 0.12 eV/Å. Atoms tagged 0 stayed where the potentials put them, and those tagged 2 moved as one body. The undoped stacks' and crystalline oxides' values were calculated beforehand in the DFT code, with the same PAW files. A threshold shift is the vacuum step of a blank, which is the same stack with a layer of HfO₂, less this stack's.", "check_against_measurements": "This method missed its check: for six elements, differences between mean shifts were 0.32 V off, where 0.25 was allowed and predicting no change gives 0.44. That supports a large change's direction, and not its size. The other quantities are unchecked. No measured shift was compared for Li. No measured shift was compared for Th.", "limits": "There is no silicon channel, gate metal or fixed charge, and the layer was put at the interface by hand. The potentials have no explicit long-range electrostatics. PET-MAD's energies favour large dipoles more than r²SCAN's do, so it probably exaggerates differences between layers. The slab's free faces can set its gap. The melt's height is fixed by an assumed volume for each oxide, which the added thickness mostly repeats.", "note": "This is one small glass. Its step scatters from glass to glass by 0.6 to 1.2 V, depending on the layer, so only the mean of many is a prediction. A state's shares are as the DFT code divides it among the atoms, and another division would give other shares.", "zero_of_the_shifts": "The blank only adds HfO₂ to HfO₂, which should shift nothing, yet its vacuum step lies 0.26 ± 0.05 V from that of the stack with no layer, for an unknown cause. So the zero of these shifts is unsure by about that much, and those from the blank were mostly more negative than the measured ones.", "threshold_shift_of_all_cells_V": {"mean": -0.895, "standard_error": 0.072, "cells": 128, "mean_from_the_stack_with_no_layer": -0.631}, "r2SCAN": {"vacuum_step_hafnia_less_silica_eV": -1.316, "slab_gap_eV": 4.226, "highest_filled_state_shares": {"O": 0.92, "Si": 0.01, "Hf": 0.02, "Li": 0.01, "Th": 0.04}, "lowest_empty_state_shares": {"O": 0.4, "Si": 0.0, "Hf": 0.6, "Li": 0.0, "Th": 0.0}, "threshold_shift_V": -0.067, "largest_force_left_eV_per_angstrom": 0.078, "dopants": {"Li": {"effective_coordination_number": 3.47, "oxygen_bond_angstrom": 2.02, "share_of_its_oxygens_on_Si": 0.48, "share_of_its_oxygens_on_Hf": 0.57}, "Th": {"effective_coordination_number": 5.35, "oxygen_bond_angstrom": 2.291, "share_of_its_oxygens_on_Si": 0.33, "share_of_its_oxygens_on_Hf": 0.56}}, "Si_O_Si_bridges": 44, "oxygens_on_one_Si": 8, "O_O_bonds": 0}, "structure_from_the_learned_potentials": {"cell_angstrom": [10.5, 10.5, 28.0], "elements": "O O O O O O O O Si O Si O O O Si O Si O O Si O Si O O Si Si Si O O O Si O O O Si O Si O O O Si O O O O O O O O Si Si Si Si O Si O O O O Si O O Si O Si O Si O O O Si Si Hf O O Hf Hf O O O O Hf O O O O O Hf O Hf O O O O Hf O O Hf O Hf O Hf O O O O O O Hf O O O O Hf Hf Hf O Hf O O Hf O O O Hf O Hf O O O Hf Hf O O Hf O Hf O O O Hf O Hf O Li O O O Li Li Li Li O Th Th O Li O O", "tags": "001010101101101100101000000111100101010101101000101000101111001110101011212122221212212111121121211212122211222212112122112122122122112111121211111111111111111", "positions_angstrom": [[5.346, 7.885, 5.519], [6.791, 5.822, 5.92], [8.384, 0.145, 10.259], [0.037, 2.566, 6.735], [6.638, 6.617, 12.347], [3.437, 4.273, 8.154], [8.779, 6.048, 13.74], [1.665, 0.792, 5.767], [3.496, 8.86, 11.118], [7.116, 2.45, 10.147], [1.586, 2.216, 6.529], [7.168, 5.015, 9.744], [0.344, 9.62, 10.235], [2.336, 8.826, 7.265], [7.206, 0.933, 9.512], [1.738, 3.496, 9.954], [7.77, 0.373, 6.368], [4.191, 5.452, 5.895], [7.758, 4.238, 12.112], [1.474, 7.513, 7.742], [5.267, 4.212, 11.335], [8.383, 5.905, 6.189], [7.542, 0.557, 7.963], [5.347, 9.317, 7.715], [9.937, 8.491, 5.979], [5.214, 8.133, 8.83], [2.143, 9.734, 5.904], [8.892, 8.687, 14.22], [4.698, 8.274, 12.058], [3.823, 8.237, 9.65], [9.865, 0.251, 10.845], [5.153, 6.782, 7.915], [8.458, 3.424, 8.054], [1.141, 4.54, 15.12], [2.932, 2.97, 8.969], [5.776, 0.3, 9.938], [5.375, 6.476, 6.318], [7.199, 9.208, 12.283], [8.534, 5.994, 7.814], [2.065, 8.316, 11.658], [9.028, 3.075, 6.556], [5.12, 1.575, 12.213], [9.785, 4.479, 9.942], [8.937, 9.77, 6.069], [10.131, 7.292, 11.417], [9.098, 7.178, 5.442], [3.725, 9.862, 5.463], [1.899, 6.135, 6.962], [10.383, 1.762, 10.569], [8.52, 4.809, 8.925], [6.285, 8.04, 11.666], [2.922, 4.879, 6.723], [5.168, 9.394, 6.087], [10.449, 7.977, 7.434], [8.305, 9.858, 13.27], [0.84, 8.941, 5.2], [6.342, 7.999, 10.02], [3.431, 10.457, 11.036], [9.67, 10.388, 12.451], [0.288, 3.346, 10.662], [6.382, 10.398, 5.654], [2.355, 1.893, 7.915], [0.739, 8.053, 10.628], [4.045, 2.241, 9.847], [6.749, 3.889, 10.846], [8.192, 1.866, 5.86], [4.614, 1.054, 10.807], [2.261, 3.598, 5.931], [1.411, 7.292, 9.341], [8.988, 4.465, 5.705], [9.601, 7.253, 14.527], [7.339, 5.401, 13.201], [3.906, 2.464, 22.375], [6.462, 9.303, 17.181], [2.617, 4.217, 22.745], [5.431, 7.537, 17.23], [1.241, 4.216, 21.275], [0.119, 9.466, 20.978], [7.898, 5.959, 20.784], [7.893, 9.461, 20.784], [3.316, 5.315, 12.948], [3.903, 9.464, 22.376], [4.434, 5.672, 17.831], [5.372, 5.965, 20.977], [5.057, 7.714, 22.796], [6.985, 2.729, 16.74], [2.645, 9.464, 20.792], [5.472, 4.261, 16.799], [4.361, 7.454, 15.606], [0.645, 3.016, 14.088], [1.322, 0.68, 19.115], [7.863, 7.712, 22.736], [1.634, 2.323, 17.057], [4.064, 4.28, 15.444], [1.24, 7.717, 21.277], [9.191, 7.515, 18.762], [2.612, 0.714, 22.746], [2.713, 9.534, 18.716], [1.581, 6.371, 17.064], [3.909, 5.964, 22.373], [9.249, 1.715, 17.432], [6.492, 4.215, 21.27], [1.395, 7.762, 19.182], [10.304, 7.716, 22.8], [5.059, 4.214, 22.797], [2.615, 7.717, 22.748], [2.411, 2.327, 13.577], [1.868, 4.257, 19.058], [9.152, 9.464, 22.368], [2.649, 5.968, 20.791], [0.121, 2.466, 20.979], [5.368, 9.466, 20.98], [9.174, 4.321, 18.274], [9.153, 2.465, 22.368], [8.445, 1.843, 15.491], [0.466, 0.708, 17.061], [5.055, 0.715, 22.799], [2.834, 2.36, 18.627], [7.862, 0.717, 22.733], [10.302, 0.715, 22.797], [0.148, 7.866, 17.445], [1.554, 9.421, 17.015], [7.864, 4.217, 22.746], [6.679, 7.632, 19.146], [6.485, 0.716, 21.267], [7.895, 2.473, 20.784], [7.851, 9.324, 18.594], [0.124, 5.967, 20.984], [10.306, 4.213, 22.799], [3.923, 7.984, 18.514], [1.238, 0.716, 21.275], [9.153, 5.963, 22.37], [10.438, 1.196, 15.148], [9.439, 6.877, 16.1], [6.487, 7.716, 21.267], [3.888, 0.543, 18.473], [2.715, 6.104, 18.684], [7.071, 0.74, 19.072], [9.513, 9.644, 17.447], [2.647, 2.462, 20.793], [7.994, 5.878, 18.675], [5.369, 2.466, 20.979], [7.94, 2.669, 18.632], [6.704, 4.235, 19.14], [8.392, 5.047, 15.581], [9.104, 3.428, 14.722], [6.484, 4.735, 14.375], [0.672, 7.482, 14.247], [4.229, 5.769, 11.412], [0.669, 4.165, 17.257], [9.816, 5.547, 11.884], [0.633, 9.092, 13.212], [4.517, 2.991, 17.932], [2.658, 6.216, 14.838], [4.334, 3.349, 13.355], [7.715, 0.56, 14.15], [5.589, 0.642, 17.784], [0.263, 3.778, 12.214], [6.853, 5.941, 16.976]]}, "structure_after_r2SCAN": {"cell_angstrom": [10.5, 10.5, 28.0], "elements": "O O O O O O O O Si O Si O O O Si O Si O O Si O Si O O Si Si Si O O O Si O O O Si O Si O O O Si O O O O O O O O Si Si Si Si O Si O O O O Si O O Si O Si O Si O O O Si Si Hf O O Hf Hf O O O O Hf O O O O O Hf O Hf O O O O Hf O O Hf O Hf O Hf O O O O O O Hf O O O O Hf Hf Hf O Hf O O Hf O O O Hf O Hf O O O Hf Hf O O Hf O Hf O O O Hf O Hf O Li O O O Li Li Li Li O Th Th O Li O O", "tags": "001010101101101100101000000111100101010101101000101000101111001110101011212122221212212111121121211212122211222212112122112122122122112111121211111111111111111", "positions_angstrom": [[5.346, 7.885, 5.519], [6.791, 5.822, 5.92], [8.399, 0.169, 10.251], [0.037, 2.566, 6.735], [6.584, 6.618, 12.358], [3.437, 4.273, 8.154], [8.751, 6.072, 13.738], [1.665, 0.792, 5.767], [3.506, 8.898, 11.092], [7.109, 2.46, 10.146], [1.586, 2.216, 6.529], [7.17, 5.019, 9.742], [0.367, 9.68, 10.151], [2.336, 8.826, 7.265], [7.211, 0.943, 9.512], [1.739, 3.488, 9.956], [7.77, 0.373, 6.368], [4.191, 5.452, 5.895], [7.721, 4.249, 12.124], [1.474, 7.513, 7.742], [5.251, 4.227, 11.313], [8.383, 5.905, 6.189], [7.542, 0.557, 7.963], [5.347, 9.317, 7.715], [9.937, 8.491, 5.979], [5.214, 8.133, 8.83], [2.143, 9.734, 5.904], [8.863, 8.687, 14.237], [4.704, 8.332, 12.041], [3.82, 8.252, 9.635], [9.878, 0.273, 10.832], [5.153, 6.782, 7.915], [8.458, 3.424, 8.054], [1.125, 4.589, 15.101], [2.932, 2.97, 8.969], [5.784, 0.301, 9.935], [5.375, 6.476, 6.318], [7.219, 9.206, 12.276], [8.534, 5.994, 7.814], [2.07, 8.362, 11.61], [9.028, 3.075, 6.556], [5.118, 1.584, 12.203], [9.797, 4.509, 9.925], [8.937, 9.77, 6.069], [10.169, 7.438, 11.458], [9.098, 7.178, 5.442], [3.725, 9.862, 5.463], [1.899, 6.135, 6.962], [10.367, 1.805, 10.624], [8.52, 4.809, 8.925], [6.286, 8.057, 11.668], [2.922, 4.879, 6.723], [5.168, 9.394, 6.087], [10.449, 7.977, 7.434], [8.331, 9.859, 13.257], [0.84, 8.941, 5.2], [6.34, 7.995, 10.022], [3.426, 10.49, 10.994], [9.695, 10.332, 12.415], [0.29, 3.384, 10.67], [6.382, 10.398, 5.654], [2.355, 1.893, 7.915], [0.758, 8.124, 10.571], [4.067, 2.258, 9.827], [6.736, 3.898, 10.842], [8.192, 1.866, 5.86], [4.624, 1.07, 10.79], [2.261, 3.598, 5.931], [1.397, 7.282, 9.334], [8.988, 4.465, 5.705], [9.567, 7.258, 14.555], [7.315, 5.409, 13.215], [3.957, 2.593, 22.295], [6.492, 9.428, 17.088], [2.668, 4.346, 22.665], [5.46, 7.656, 17.128], [1.292, 4.344, 21.195], [0.169, 9.595, 20.899], [7.949, 6.088, 20.705], [7.944, 9.59, 20.704], [3.303, 5.349, 12.912], [3.954, 9.593, 22.296], [4.459, 5.781, 17.722], [5.422, 6.094, 20.898], [5.108, 7.843, 22.716], [7.004, 2.821, 16.67], [2.696, 9.593, 20.713], [5.499, 4.386, 16.665], [4.4, 7.552, 15.518], [0.619, 3.076, 14.06], [1.362, 0.802, 19.041], [7.914, 7.842, 22.657], [1.686, 2.418, 16.968], [4.025, 4.364, 15.373], [1.291, 7.846, 21.197], [9.228, 7.648, 18.729], [2.663, 0.843, 22.667], [2.759, 9.658, 18.636], [1.608, 6.478, 16.999], [3.959, 6.093, 22.293], [9.281, 1.812, 17.4], [6.543, 4.344, 21.19], [1.431, 7.883, 19.109], [10.354, 7.846, 22.72], [5.11, 4.343, 22.718], [2.666, 7.846, 22.669], [2.353, 2.359, 13.494], [1.923, 4.378, 18.978], [9.202, 9.593, 22.288], [2.699, 6.097, 20.712], [0.172, 2.595, 20.899], [5.418, 9.595, 20.9], [9.181, 4.447, 18.152], [9.204, 2.594, 22.289], [8.462, 1.888, 15.452], [0.499, 0.816, 17.008], [5.105, 0.844, 22.72], [2.882, 2.485, 18.534], [7.912, 0.846, 22.653], [10.352, 0.844, 22.717], [0.175, 7.98, 17.405], [1.578, 9.529, 16.955], [7.915, 4.346, 22.666], [6.707, 7.759, 19.06], [6.535, 0.845, 21.188], [7.946, 2.602, 20.705], [7.865, 9.452, 18.51], [0.175, 6.096, 20.904], [10.357, 4.342, 22.719], [3.95, 8.099, 18.416], [1.289, 0.844, 21.195], [9.204, 6.092, 22.291], [10.446, 1.285, 15.105], [9.435, 6.9, 16.128], [6.538, 7.845, 21.187], [3.93, 0.662, 18.408], [2.764, 6.227, 18.605], [7.091, 0.862, 19.0], [9.53, 9.746, 17.362], [2.697, 2.591, 20.713], [8.024, 6.011, 18.582], [5.42, 2.595, 20.9], [7.952, 2.8, 18.548], [6.739, 4.379, 19.068], [8.419, 5.065, 15.622], [9.07, 3.469, 14.651], [6.466, 4.767, 14.406], [0.635, 7.443, 14.24], [4.329, 5.833, 11.474], [0.745, 4.324, 17.117], [9.88, 5.657, 11.905], [0.524, 8.753, 12.94], [4.56, 3.096, 17.81], [2.664, 6.263, 14.812], [4.262, 3.37, 13.3], [7.763, 0.591, 14.105], [5.62, 0.812, 17.685], [0.264, 3.883, 12.199], [6.875, 6.064, 16.886]]}, "run_times": ["melt and quench of 2 cells with the learned potential PET-MAD, 64 runs (159 atoms): 2,558 to 6,768 s each on 4 vCPUs (AMD EPYC, Intel Xeon).", "r²SCAN relaxation, 128 runs (159 atoms): 116 to 1,027 s each on 16 vCPUs (AMD EPYC, Intel Xeon).", "HSE06 single point, 4 runs (159 atoms): 545 to 753 s each on 16 vCPUs (Intel Xeon)."]}